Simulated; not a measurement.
{"formula": "Na2ZnV2O7", "space_group": "P-42_1m", "property": "large polarons", "method": {"name": "r²SCAN, by Fröhlich's model and Feynman's solution of it, from the band masses, the Born charges and the vibrations at Γ", "program": "dft", "known_error": "In our tests on six simple semiconductors and halides, the electrons' coupling lay within 20% of the value that follows from measurements in five (listed by Devreese, arXiv:cond-mat/0004497) and was half of it in CuCl (whose measured phonon we took from memory), and holes, edges of d or f bands and compounds of Pb, Bi or Po weren't tested."}, "notes": ["Masses are in electron masses, at the polar phonons' energy from each band edge, and α is the Fröhlich coupling. The model leaves out short-range forces, which can trap a carrier whatever its α.", "Here k is in the reciprocal vectors of the cell that is given.", "The remaining notes are on the crystal's structure and ground state.", "In a chromate or an alkali metal's vanadate, the gap in r²SCAN can be too wide, as four were by 15 to 23% in our tests."], "caution": "Some of these results are doubtful; see the notes after them.", "values": {"electron_frohlich_coupling": null, "electron_polaron_binding_meV": null, "electron_polaron_mass_m_e": null, "hole_frohlich_coupling": null, "hole_polaron_binding_meV": null, "hole_polaron_mass_m_e": null, "mean_longitudinal_polar_phonon_meV": null}, "structure": {"cell": {"a": 8.248, "c": 5.062}, "sites": [["Na", "4e", 0.1639, 0.6639, 0.4915], ["Zn", "2a", 0, 0, 0], ["V", "4e", 0.3548, 0.8548, 0.0776], ["O", "2c", 0, 0.5, 0.7975], ["O", "4e", 0.3526, 0.8526, 0.7527], ["O", "8f", 0.0954, 0.171, 0.7924]], "relaxed_in": "r²SCAN", "starting_structure": "a calculated one from the Materials Project"}, "ground_state": {"method": "r²SCAN", "program": "dft", "energy_above_hull_meV_per_atom": 12, "magnetic_order": "none"}, "notes_on_the_results": {"notes": ["A vibration at Γ is imaginary, at 52i cm⁻¹, so the crystal would distort. That vibration's kinetic energy is 61% Na and 36% O.", "ε∞ is 3.06. What follows is for the undistorted crystal, and leaves out any vibration that stays imaginary with the long wave's own field. By the others, 1/ε∞ − 1/ε₀, as a mean over directions, is 0.278. The longitudinal polar modes that screen most lie between 2 and 119 meV. One mean stands for them only roughly. Of all this, only ε∞ counts as a value.", "Electrons, at a point near k = (0.33, 0, 0.5): the conductivity mass is 2.3, and α uses ⟨√m⟩² = 16, over 2 bands. Summed over the polar modes, α is 34.64, and with a mean phonon of 21 meV the length √(ħ/2mω) is 3.3 Å. The polaron is bound by 2800 meV, and its mass is 7600. With the band's anisotropy, the coupling is taken to add to the polaron's mass as α = 20.73 would in a round band. The bands' mixing, which is left out, would make the polaron heavier. By direction and band, the masses run from about 5.3 to 75 or more, so one mass stands for them only roughly. The polaron's binding and mass are unsure, since so strongly coupled a carrier may well trap itself and hop, which a large polaron's model doesn't describe. None of these numbers for the electrons counts as a value, since the crystal would distort, and since in some directions their band turns back short of the energy at which its mass is fitted, which can make the conductivity mass several times too light.", "Holes, at Z: the conductivity mass is 4.8, and α uses ⟨√m⟩² = 5.0. Summed over the polar modes, α is 19.38, and with a mean phonon of 22 meV the length √(ħ/2mω) is 6.0 Å. The polaron is bound by 918 meV, and its mass is 14000. The polaron's binding and mass are unsure, since so strongly coupled a carrier may well trap itself and hop, which a large polaron's model doesn't describe. None of these numbers for the holes counts as a value, since the crystal would distort."]}, "run_times": {"this_property": ["r²SCAN DFPT Γ-point phonons, permittivity and Born charges with their ground state (24 atoms, 24 k-points, further k-points of its own for the field's response): 53 s on 16 vCPUs (AMD EPYC).", "r²SCAN single point with band energies, 2 runs (24 atoms, 24 k-points): 15 s (bands at 49 k-points) and 25 s (bands at 99 k-points) on 16 vCPUs (AMD EPYC).", "r²SCAN single point with band energies, 3 runs (24 atoms, 24 k-points): from 11 s (bands at 1 k-point) to 13 s (bands at 5 k-points) on 4 vCPUs (AMD EPYC), summing to 37 s.", "Together these used 27 vCPU-minutes."]}}